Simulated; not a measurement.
{"formula": "Ag8Au2Ga", "space_group": "C2/m", "property": "orbital make-up of the electronic states", "method": {"name": "r²SCAN, with Löwdin's projections of the states", "program": "our DFT code", "known_error": "In our tests on 61 crystals, our DFT code and VASP agreed within 0.05 eV on a centre and 1 point on a share nine times in ten, but another choice of orbitals often changes a share by 10 to 60% of itself, and typically moves a centre by 0.1 eV, or by 0.3 for an early metal's d and 0.7 for a metal's p."}, "notes": ["Our DFT code projects the states on free atoms' orbitals, made orthogonal by Löwdin's method, and our own script averages over energy, so counts and shares are approximate.", "A shell's centre is the mean energy of the middle 80% of its filled states, over all its element's atoms, and its marks are the means around their 10% and 90% points. Its count includes its share of the bonds, so a formally empty shell has one too.", "Energies are from the Fermi level, and states are counted down to −12 eV, or −17 for Ga 4s and Ga 4p. A shell may have gaps between its marks, so its centre is a mean and needn't be a level. Weight in a distant band can pull a mark far out, and the centre too.", "Densities of states are of both spins, and are converged to about 5%, except beside narrow peaks and in dips. Those at the Fermi level are averaged over about 0.1 eV, so beside a steep edge they take in its tail.", "These states are calculated without spin–orbit coupling, which would split Au 5d."], "caution": "Some of these results are doubtful; see the notes after them.", "structure": {"cell": {"a": 14.818, "b": 4.095, "c": 6.453, "beta": 104.96}, "sites": [["Ag", "4i", 0.0896, 0, 0.4487], ["Ag", "4i", 0.1806, 0, 0.9095], ["Ag", "4i", 0.3642, 0, 0.8203], ["Ag", "4i", 0.455, 0, 0.2701], ["Au", "4i", 0.2744, 0, 0.3637], ["Ga", "2a", 0, 0, 0]], "relaxed_in": "r²SCAN", "starting_structure": "a calculated one from the Alexandria database"}, "values": {"filled_shells": {"Ag 4d": {"electrons_per_atom": 9.9, "centre_eV": -4.86, "lower_mark_eV": -6.3, "upper_mark_eV": -3.4}, "Au 5d": {"electrons_per_atom": 9.8, "centre_eV": -4.33, "lower_mark_eV": -6.3, "upper_mark_eV": -2.9}, "Ga 4s": {"electrons_per_atom": 1.5, "centre_eV": -6.3, "lower_mark_eV": -8.7, "upper_mark_eV": -1.2}, "Ga 4p": {"electrons_per_atom": 2.6, "centre_eV": -3.32, "lower_mark_eV": -6.4, "upper_mark_eV": -0.5}}, "states_at_the_fermi_level_per_eV_per_atom": 0.27, "mean_states_per_eV_per_atom_in_ranges_from_the_fermi_level": {"−1.5 to 0 eV": 0.27, "−0.3 to 0 eV": 0.25, "0 to 0.3 eV": 0.28, "0 to 1.5 eV": 0.26}, "shares_at_the_fermi_level_percent": {"Ga 4p": 19, "Ag 4d": 13, "Au 5d": 5, "Ga 4s": 4, "the rest": 59}, "states_at_the_fermi_level_per_eV_per_atom_of_its_element": {"Ag 4d": 0.048, "Au 5d": 0.069, "Ga 4s": 0.12, "Ga 4p": 0.58}}, "ground_state": {"method": "r²SCAN", "program": "our DFT code", "energy_above_hull_meV_per_atom": 35, "magnetic_order": "none"}, "notes_on_the_results": {"notes": ["Within 1.5 eV of the Fermi level the density of states, per eV and atom and averaged over about 0.1 eV, is highest (0.30) at −0.65 eV. Within 1.5 eV of the Fermi level it is lowest (0.24) at −0.25 eV.", "The rest of the states lies in shells that aren't named, such as most elements' outer s, or in no orbital, as between the atoms. At the Fermi level it is so large that the named shells are a poor description. Most metals' empty p shells aren't projected on, so their neighbours' counts and shares take in part of that weight."]}, "run_times": {"this_property": ["Our DFT code, r²SCAN single point with density of states (11 atoms, 486 k-points, 3,179-point k-mesh for the density of states): 1.9 min on 16 vCPUs (Intel Xeon)."]}}